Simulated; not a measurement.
{"material": "amorphous In₄₅Sn₂₉Ga₂₆ oxide", "family": "amorphous oxide semiconductors", "design": {"base": "In", "second": "Sn", "second_percent": 29, "third": "Ga", "third_percent": 26, "fourth": null, "fourth_percent": 0}, "nominal_atomic_percent": {"Ga": 9.83, "In": 17.01, "O": 62.19, "Sn": 10.96}, "method": "The learned potential PET-MAD-S 1.6 cooled 6 melts of about 100 atoms (starting temperature 3400 to 4200 K) at 76 to 93 K/ps, with its pressure corrected to DFT's, to 45% of their starting temperature, and then to 300 K in a few ps. r²SCAN+rVV10 then relaxed each glass's atoms and volume at 0 K. Springs kept the hot anions from pairing. So fast a quench leaves more disorder than a real glass has, and the composition may really crystallise or unmix. VASP then calculated the cells in r²SCAN+rVV10 at one k-point, without spin. A cell counts as relaxed if no force is over 0.15 eV/Å. A learned potential proposes how the ions follow a strain or a field, and directions in which it slides are pinned. That can leave one cell's modulus a fifth too high. The moduli are Voigt's averages, an upper bound. Neighbours are counted within 1.32 times the cation's usual distance to its three nearest anions, and their means are over the cations. The mean bond length averages each kind of bond's median. The formation energy is from the elements' crystals and molecules, whose runs had their own cutoff and k-meshes, with no correction. The electrons' responses are plain r²SCAN's. ε∞ is from our DFT code, by perturbation theory on a 3×3×3 mesh, with the cells as VASP had relaxed them. The ions' part of κ is VASP's, with Born charges from a finite field at one k-point. The spectrum is VASP's, of independent electrons on a 3×3×3 mesh, with the empty bands raised by HSE06's shift. Tauc's line is fitted where α is 30,000 to 200,000 per cm, and no gap is given where it ends well below the cells' lowest transitions. The index is at 633 nm, from our DFT code's ε∞, with that spectrum's dispersion.", "check_against_measurements": {"summary": "Against measurements on dense films and bulk glasses of oxides and oxynitrides, this method's mean error, and its root-mean-square error in a change, were: density 1% low and 5% (45 cases); Young's modulus 18% low and 21% (29 cases); index 1% high and 3% (34 cases); dielectric constant κ 3% low and 37% (76 cases); Tauc gap 13% low and 23% (31 cases, and 1 with no value). Over amorphous materials of all sorts, they were 1% high and 2% for 50 bond lengths, and 1% high and 13% for 53 coordination numbers. No formation energy or thermal conductivity was compared. Those cases had ε∞ from VASP's finite field at one k-point, so the index and κ with our DFT code's ε∞ haven't been compared with measurements.", "properties": {"density": {"bar": "met", "least_change_taken_as_resolved": "12%"}, "Young's modulus": {"bar": "missed, with an error in a change of 21% (23% among films), against a bar of 11% and 64% for predicting no change", "least_change_taken_as_resolved": "26%"}, "refractive index": {"bar": "missed, with an error in a change of 4.1% among films, against a bar of 3.5% and 19% for predicting no change", "least_change_taken_as_resolved": "7%"}, "dielectric constant κ": {"bar": "missed, with an error in a change of 37% (45% among films), against a bar of 15% and 90% for predicting no change", "least_change_taken_as_resolved": "57%"}, "mean bond length": {"bar": "missed, with an error in a change of 2.7% among films, against a bar of 2% and 22% for predicting no change", "least_change_taken_as_resolved": "4%"}, "mean coordination number": {"bar": "missed, with an error in a change of 13% (15% among films), against a bar of 10% and 69% for predicting no change", "least_change_taken_as_resolved": "17%"}}}, "density_g_per_cm3": {"mean": 6.513, "standard_error": 0.046, "cells": 6}, "youngs_modulus_gpa": {"mean": 110.739, "standard_error": 3.248, "cells": 6}, "refractive_index": {"mean": 2.132, "standard_error": 0.004, "cells": 4}, "static_dielectric_constant": {"mean": 16.325, "standard_error": 0.73, "cells": 4}, "mean_coordination": {"mean": 5.535, "standard_error": 0.046, "cells": 6}, "mean_bond_length_angstrom": {"mean": 2.076, "standard_error": 0.004, "cells": 6}, "formation_energy_ev_per_atom": {"mean": -1.833, "standard_error": 0.005, "cells": 6}, "reuss_lower_bound_on_youngs_modulus_gpa": 93.44, "neighbours": {"Ga": {"O": {"number": 4.712, "median_distance_angstrom": 1.906}}, "In": {"O": {"number": 5.796, "median_distance_angstrom": 2.162}}, "O": {"Ga": {"number": 0.741, "median_distance_angstrom": 1.906}, "In": {"number": 1.592, "median_distance_angstrom": 2.162}, "Sn": {"number": 1.032, "median_distance_angstrom": 2.064}}, "Sn": {"O": {"number": 5.864, "median_distance_angstrom": 2.064}}}, "notes_on_the_results": {"remarks": ["HSE06's highest filled and lowest empty levels at Γ, which may be a defect's, lie 2.18, 2.21, 2.19, 2.15 eV apart in the cells. It puts the six levels on each side of the gap 1.10 eV further apart, on average, than r²SCAN does.", "No Tauc gap is given, since the fitted line ends below the cells' lowest transitions.", "The cells' own indices are 2.127, 2.125, 2.138, 2.139, and those cells' mean density is 6.548 g/cm³."]}, "run_times": ["r²SCAN response to a field in our DFT code, 4 runs (98 to 103 atoms): 25 to 34 s each on one H100."]}